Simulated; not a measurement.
{"formula": "HfS2Cl2", "space_group": "C2/m", "property": "one free layer's structure and bands, and the energy to peel it off the crystal", "method": {"name": "r²SCAN+rVV10, with HSE06 for the gap that is marked so", "program": "dft", "known_error": "In our tests its exfoliation energies lay within the wide scatter of measurements for three crystals and 35% under the one measurement for a fourth, the gaps of 11 monolayers were on average a fifth narrower than tunnelling spectra give on a substrate (which itself narrows them), and the ionisation energies of three dichalcogenides were within 0.15 eV of the usual values on a substrate, so that with the narrow gaps their affinities came out 0.4 to 0.6 eV too large, while wide-gap BN's ionisation energy was 1.5 eV too small. Those tests were all without HSE06."}, "notes": ["Here k is in the reciprocal vectors of the layer's cell.", "The layer's other figures leave out spin–orbit coupling.", "The shortest contact between the crystal's layers is S–S.", "The layer was relaxed with about 14 Å of vacuum between its images, keeping its symmetry, and wasn't tested for distortions or unstable vibrations. Its cell is converged to about 0.3% by its stress, with any steps made between relaxations in fixed cells.", "The space group and the ground state are the bulk crystal's, as are the sizes of the errors in the later notes, though their warnings about the method hold for the layer too.", "The remaining notes are on the crystal's structure and ground state.", "The gap in r²SCAN+rVV10 is typically 20 to 30% too narrow, by our tests."], "caution": "Some of these results are doubtful; see the notes after them.", "structure": {"free_layer": {"layer_group_in_its_standard_setting": "c2/m11", "cell": {"a": 6.348, "b": 6.688, "gamma": 118.33}, "columns": ["element", "x", "y", "height_Å"], "atoms": [["Hf", 0.1432, 0.2865, 0.0], ["Hf", 0.8568, 0.7135, 0.0], ["S", 0.9796, 0.0, -1.983], ["S", 0.717, 0.0, -0.757], ["S", 0.283, 0.0, 0.757], ["S", 0.0204, 0.0, 1.983], ["Cl", 0.1028, 0.5738, -1.481], ["Cl", 0.529, 0.4261, -1.481], ["Cl", 0.471, 0.5738, 1.481], ["Cl", 0.8972, 0.4261, 1.481]], "relaxed_in": "r²SCAN+rVV10"}, "bulk_crystal": {"cell": {"a": 6.326, "b": 11.797, "c": 6.592, "beta": 111.3}, "sites": [["Hf", "4g", 0, 0.1431, 0], ["S", "4i", 0.1431, 0, 0.3237], ["S", "4i", 0.3308, 0, 0.1235], ["Cl", "8j", 0.2265, 0.213, 0.76]], "relaxed_in": "r²SCAN+rVV10", "starting_structure": "a calculated one from the Open Quantum Materials Database"}}, "values": {"exfoliation_energy_meV_per_Å2": 14.7, "exfoliation_energy_meV_per_atom": 55, "layer_band_gap_eV": 2.2, "layer_gap_is_direct": null, "layer_least_direct_gap_eV": 2.24, "layer_least_direct_gap_at": "a point near k = (0.27, −0.13)", "layer_band_gap_hse06_eV": 2.88, "layer_band_gap_with_spin_orbit_eV": 2.19, "layer_ionisation_energy_eV": 6.4, "layer_electron_affinity_eV": 4.21, "layer_magnetic_order": "none", "layer_thickness_between_outermost_nuclei_Å": 3.97, "layer_strain_when_freed_percent": {"least": -0.2, "greatest": 0.3}, "layer_spacing_in_the_crystal_Å": 6.14, "shortest_contact_between_layers_Å": 3.43}, "ground_state": {"method": "r²SCAN+rVV10", "program": "dft", "energy_above_hull_meV_per_atom": 12, "magnetic_order": "none"}, "notes_on_the_results": {"notes": ["The layer's gap comes out indirect, with its valence top at k = (0.5, 0) and its conduction bottom at Γ, but by under 0.1 eV, too little for the method to settle.", "In HSE06, by the DFT code, at the same positions and without spin–orbit coupling, the layer's gap is 2.88 eV, direct or nearly so. The crystal's gap in HSE06 is 2.55 eV.", "In the DFT code's r²SCAN+rVV10, the layer's gap is 2.19 eV with spin–orbit coupling and 2.20 eV without."]}, "run_times": {"this_property": ["r²SCAN+rVV10 single point, 10 runs (10 atoms): from 9 s (9 k-points, cell with vacuum) to 18 s (80 k-points) on 4 vCPUs (AMD EPYC), summing to 2.2 min.", "r²SCAN+rVV10 relaxation in a fixed cell, 4 runs (10 atoms, 16 k-points, cell with vacuum): from 4 s to 9 s (both of those: 5 steps) on 16 vCPUs, summing to 27 s.", "r²SCAN+rVV10 single point with band energies, 4 runs (10 atoms, cell with vacuum): from 11 s (12 k-points, bands at 68 k-points) to 31 s (12 k-points, bands at 53 k-points) on 16 vCPUs, summing to 69 s.", "HSE06 single point with band energies (10 atoms, 12 k-points, bands at 1 k-point, cell with vacuum): 7 s on 32 vCPUs (AMD EPYC).", "HSE06 single point with band energies (10 atoms, 40 k-points, bands at 3 k-points): 19 s on 16 vCPUs (AMD EPYC).", "r²SCAN+rVV10+SOC single point with band energies (10 atoms, 9 k-points, bands at 13 k-points, cell with vacuum): 12 s on 16 vCPUs (AMD EPYC).", "Together these used 46 vCPU-minutes."]}}